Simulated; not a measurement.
{"formula": "BaMg(CO3)2", "space_group": "R-3m", "property": "effective masses", "method": {"name": "r²SCAN without spin–orbit coupling or phonons, as the bare bands' conductivity masses, averaged over each edge's carriers at 300 K", "program": "The DFT code and BoltzTraP2 26.3.1", "known_error": "In our tests against HSE06 with spin–orbit coupling, r²SCAN's mean masses were 8% off for the electrons of 12 semiconductors and 13% off for the holes of nine, which were mostly too light."}, "notes": ["A carrier's mass is the harmonic mean over directions.", "The distance to the next band is the least at one k-point, among the states within 0.1 eV of the edge.", "Coordinates of k are in the reciprocal axes of the conventional cell.", "The remaining notes are on the crystal's structure and ground state.", "The gap in r²SCAN is typically 20 to 30% too narrow, by our tests."], "values": {"electron_mass_mₑ": 0.92, "electron_masses_by_direction_mₑ": {"in the ab plane": 1.1, "along c": 0.68}, "electron_density_of_states_mass_mₑ": 0.94, "effective_density_of_conduction_states_at_300_K_per_cm3": 2.3e+19, "conduction_bottom_at": "zone-boundary point k = (0, 0, 1.5)", "distance_to_the_next_conduction_band_eV": 0.07, "hole_mass_mₑ": 1.9, "hole_masses_by_direction_mₑ": {"in the ab plane": 1.4, "along c": 8.0}, "hole_density_of_states_mass_mₑ": 2.4, "effective_density_of_valence_states_at_300_K_per_cm3": 9.2e+19, "valence_top_at": "Γ", "distance_to_the_next_valence_band_eV": 0.13}, "structure": {"cell": {"a": 5.035, "c": 16.57}, "sites": [["Ba", "3a", 0, 0, 0], ["Mg", "3b", 0, 0, 0.5], ["C", "6c", 0, 0, 0.2404], ["O", "18h", 0.147, 0.853, 0.2426]], "relaxed_in": "r²SCAN", "starting_structure": "a calculated one from the Materials Project"}, "ground_state": {"method": "r²SCAN", "program": "dft", "energy_above_hull_meV_per_atom": 2, "magnetic_order": "none"}, "run_times": {"this_property": ["r²SCAN single point with band energies, 3 runs (10 atoms, 108 k-points): from 4 s (bands at 55 k-points) to 7 s (bands at 68 k-points) on 4 vCPUs, summing to 15 s.", "r²SCAN single point with band energies, 2 runs (10 atoms, 108 k-points, bands at 320 k-points): 5 to 9 s each on 16 vCPUs (AMD EPYC).", "BoltzTraP2, band interpolation and Boltzmann transport (10 atoms, 4 bands, 205 irreducible k-points): 3 s on 4 vCPUs (AMD EPYC).", "Together these used 4.9 vCPU-minutes."]}}